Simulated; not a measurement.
{"formula": "La2Mg4NiRh", "space_group": "Amm2", "property": "orbital make-up of the electronic states", "method": {"name": "r²SCAN, with Löwdin's projections of the states", "program": "our DFT code", "known_error": "In our tests on 61 crystals, our DFT code and VASP agreed within 0.05 eV on a centre and 1 point on a share nine times in ten, but another choice of orbitals often changes a share by 10 to 60% of itself, and typically moves a centre by 0.1 eV, or by 0.3 for an early metal's d and 0.7 for a metal's p."}, "notes": ["Our DFT code projects the states on free atoms' orbitals, made orthogonal by Löwdin's method, and our own script averages over energy, so counts and shares are approximate.", "A shell's centre is the mean energy of the middle 80% of its filled states, over all its element's atoms, and its marks are the means around their 10% and 90% points. Its count includes its share of the bonds, so a formally empty shell has one too.", "Energies are from the Fermi level, and states are counted down to −12 eV, or −17 for La 5d. A shell may have gaps between its marks, so its centre is a mean and needn't be a level. Weight in a distant band can pull a mark far out, and the centre too.", "Densities of states are of both spins, and are converged to about 5%, except beside narrow peaks and in dips. Those at the Fermi level are averaged over about 0.1 eV, so beside a steep edge they take in its tail.", "The rest of the states lies in shells that aren't named, such as most elements' outer s, or in no orbital, as between the atoms. Most metals' empty p shells aren't projected on, so their neighbours' counts and shares take in part of that weight.", "The d shell of La is wide enough to take in part of the neighbours' states, so its weight in the filled states and at the Fermi level can be too high.", "The f shell of La is empty in the free atom, so its count is mixed in from other states, and its weight in the filled states and at the Fermi level depends much on the projection."], "values": {"filled_shells": {"La 5d": {"electrons_per_atom": 2.7, "centre_eV": -1.81, "lower_mark_eV": -3.6, "upper_mark_eV": -0.2}, "La 4f": {"electrons_per_atom": 0.2, "centre_eV": -1.32, "lower_mark_eV": -2.6, "upper_mark_eV": -0.2}, "Ni 3d": {"electrons_per_atom": 9.0, "centre_eV": -1.58, "lower_mark_eV": -2.1, "upper_mark_eV": -0.9}, "Rh 4d": {"electrons_per_atom": 8.7, "centre_eV": -2.26, "lower_mark_eV": -3.1, "upper_mark_eV": -1.3}}, "states_at_the_fermi_level_per_eV_per_atom": 0.64, "mean_states_per_eV_per_atom_in_ranges_from_the_fermi_level": {"−1.5 to 0 eV": 0.8, "−0.3 to 0 eV": 0.71, "0 to 0.3 eV": 0.56, "0 to 1.5 eV": 0.59}, "shares_at_the_fermi_level_percent": {"La 5d": 42, "Ni 3d": 8, "Rh 4d": 7, "La 4f": 4, "the rest": 39}, "states_at_the_fermi_level_per_eV_per_atom_of_its_element": {"La 5d": 1.08, "La 4f": 0.11, "Ni 3d": 0.4, "Rh 4d": 0.34}}, "structure": {"cell": {"a": 8.246, "b": 4.32, "c": 10.179}, "sites": [["La", "2a", 0, 0, 0], ["La", "2b", 0.5, 0, 0.1113], ["Mg", "4c", 0.1933, 0, 0.7138], ["Mg", "4c", 0.3023, 0, 0.3975], ["Ni", "2a", 0, 0, 0.2736], ["Rh", "2b", 0.5, 0, 0.846]], "relaxed_in": "r²SCAN", "starting_structure": "a calculated one from the Open Quantum Materials Database"}, "ground_state": {"method": "r²SCAN", "program": "our DFT code", "energy_above_hull_meV_per_atom": 0, "magnetic_order": "none"}, "notes_on_the_results": {"notes": ["Within 1.5 eV of the Fermi level the density of states, per eV and atom and averaged over about 0.1 eV, is highest (2.10) at the lower end of that range. Within 1.5 eV of the Fermi level it is lowest (0.45) at +0.40 eV."]}, "run_times": {"this_property": ["Our DFT code, r²SCAN single point with density of states (8 atoms, 405 k-points, 2,312-point k-mesh for the density of states): 54 s on 16 vCPUs (AMD EPYC)."]}}